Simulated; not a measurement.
{"formula": "CrTi4Te8", "space_group": "C2/m", "property": "orbital make-up of the electronic states", "method": {"name": "r²SCAN+rVV10, with Löwdin's projections of the states", "program": "our DFT code", "known_error": "In our tests on 61 crystals, our DFT code and VASP agreed within 0.05 eV on a centre and 1 point on a share nine times in ten, but another choice of orbitals often changes a share by 10 to 60% of itself, and typically moves a centre by 0.1 eV, or by 0.3 for an early metal's d and 0.7 for a metal's p."}, "notes": ["Our DFT code projects the states on free atoms' orbitals, made orthogonal by Löwdin's method, and our own script averages over energy, so counts and shares are approximate.", "A shell's centre is the mean energy of the middle 80% of its filled states, over all its element's atoms, and its marks are the means around their 10% and 90% points. Its count includes its share of the bonds, so a formally empty shell has one too.", "Energies are from the Fermi level, and states are counted down to −17 eV. A shell may have gaps between its marks, so its centre is a mean and needn't be a level. Weight in a distant band can pull a mark far out, and the centre too.", "Densities of states are of both spins, and are converged to about 5%, except beside narrow peaks and in dips. Those at the Fermi level are averaged over about 0.1 eV, so beside a steep edge they take in its tail.", "The rest of the states lies in shells that aren't named, such as most elements' outer s, or in no orbital, as between the atoms. Most metals' empty p shells aren't projected on, so their neighbours' counts and shares take in part of that weight.", "These states are calculated without spin–orbit coupling, which would split Te 5p.", "The remaining notes are on the crystal's structure and ground state.", "r²SCAN+rVV10 can give a metal moments that are too large, or that the real one lacks, and can choose the wrong order."], "caution": "The crystal's structure or ground state is in some doubt; see the notes after the results.", "values": {"filled_shells": {"Cr 3d": {"electrons_per_atom": 4.9, "centre_eV": -2.29, "lower_mark_eV": -4.2, "upper_mark_eV": -0.8}, "Ti 3d": {"electrons_per_atom": 2.8, "centre_eV": -2.22, "lower_mark_eV": -5.6, "upper_mark_eV": -0.3}, "Te 5s": {"electrons_per_atom": 1.8, "centre_eV": -11.46, "lower_mark_eV": -12.3, "upper_mark_eV": -9.1}, "Te 5p": {"electrons_per_atom": 4.4, "centre_eV": -3.11, "lower_mark_eV": -5.0, "upper_mark_eV": -1.4}}, "states_at_the_fermi_level_per_eV_per_atom": 0.45, "mean_states_per_eV_per_atom_in_ranges_from_the_fermi_level": {"−1.5 to 0 eV": 0.45, "−0.3 to 0 eV": 0.42, "0 to 0.3 eV": 0.62, "0 to 1.5 eV": 0.92}, "shares_at_the_fermi_level_percent": {"Ti 3d": 69, "Te 5p": 18, "Cr 3d": 8, "Te 5s": 2, "the rest": 3}, "states_at_the_fermi_level_per_eV_per_atom_of_its_element": {"Cr 3d": 0.48, "Ti 3d": 1.01, "Te 5s": 0.013, "Te 5p": 0.13}}, "structure": {"cell": {"a": 12.963, "b": 7.796, "c": 9.203, "beta": 133.52}, "sites": [["Cr", "2a", 0, 0, 0], ["Ti", "4h", 0, 0.2816, 0.5], ["Ti", "4i", 0.2589, 0, 0.0111], ["Te", "4i", 0.0318, 0, 0.3338], ["Te", "4i", 0.449, 0, 0.6748], ["Te", "8j", 0.2077, 0.25, 0.1735]], "relaxed_in": "r²SCAN+rVV10", "starting_structure": "a calculated one from the Materials Project"}, "ground_state": {"method": "r²SCAN+rVV10", "program": "our DFT code", "energy_above_hull_meV_per_atom": 4, "magnetic_order": "ferromagnetic", "kind_of_order_is_decided_in_this_method": false}, "notes_on_the_results": {"notes": ["Within 1.5 eV of the Fermi level the density of states, per eV and atom and averaged over about 0.1 eV, is highest (1.41) at the upper end of that range. Within 1.5 eV of the Fermi level it is lowest (0.25) at −0.65 eV.", "The remaining notes are on the crystal's structure and ground state.", "The magnetic order is undecided, since the lowest states are too close to rank with confidence."]}, "run_times": {"this_property": ["Our DFT code, r²SCAN+rVV10 single point with density of states (13 atoms, 6×6×6 k-mesh, 11×11×11 k-mesh for the density of states, spin-polarised): 3.5 min on 16 vCPUs (AMD EPYC)."]}}